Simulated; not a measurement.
{"material": "amorphous InGaZnO₄", "defect": "Sb in place of In", "method": "These results are calculated by density functional theory, in the hybrid HSE06 unless a key names another functional. The film is modelled by 6 periodic cells, with no surface, which were chosen from 8 for a low energy and a wide gap. First the learned potential PET-MAD-S 1.6 quenched them from the melt at about 60 K/ps, with springs to keep hot anions from pairing. r²SCAN then aged each by keeping whichever of over 100 local disturbances lowered it, and r²SCAN+rVV10 relaxed it to zero stress. Plain r²SCAN then relaxed its atoms once more. Each site is a random In atom of a cell. The film only relaxes about the defect, and isn't melted or annealed with it, so an impurity that was there during growth may be bonded otherwise. Our plane-wave PAW DFT code relaxed each charge at fixed volume and spin, first in r²SCAN (500 eV) from distorted starts and from the neighbouring charges' structures, and then in HSE06 (450 eV) from the best of those, at the k-point (¼, ¼, ¼), with Γ too for the band edges. Spin–orbit coupling and zero-point motion are left out. Charged cells have Kumagai and Oba's correction, and vertical levels that of Gake et al., both in our own code, with the film's dielectric constants from perturbation theory in r²SCAN, at Γ in one to three of its cells.", "known_error": "In our tests, mostly on vacancies, H and main-group guests in oxides and nitrides, a site's thermodynamic level in HSE06 moved by 0.05 eV in VASP at the same structures (root mean square), by 0.2 in a cell four times as large, and by 0.2 with 60% more starts, which moved a mean of six sites by 0.1. Most hardly moved, and a few by 1 eV or more. Those starts moved HSE06's vertical levels by 0.4 eV, and formation energies in both HSE06 and r²SCAN by 0.2, apart from two sites in Si₃N₄. Where we compared them, HSE06's gaps of such cells lay from about 1.5 eV under measured ones (SiO₂ and AlN) to about 1 over (Nb₂O₅), so whether a level near an edge is in a real film's gap isn't settled.", "check_against_measurements": "In HSE06, eleven vertical levels in amorphous oxides were 0.9 eV from measured absorption, photoemission and detrapping energies (root mean square), which misses our bar of 0.6, though an absorption also has the attraction that these leave out. The error in a change was 1.2 eV, against 2.1 for predicting none. HSE06's thermodynamic levels in two silicate glasses failed against redox potentials in melts: under 80% of pairs were in order, and changes were worse than predicting none. A melt compensates each charge and these cells don't, and the errors follow the defect's charge, by about 1 eV for each unit.", "definitions": "A level is the Fermi level at which two relaxed charges are equal in energy, whatever barrier lies between them. A vertical level keeps the atoms of its first charge, and has no attraction between electron and hole. Each method's edges are its own highest filled and lowest empty levels of the same cell with nothing added. They can be tail states, and they and the film's own traps can lie on the miscoordinated atoms that a fast quench leaves. U is the level at which a charge gains an electron less that at which it loses one. It is given only at sites where every carrier is on or beside the defect, and the spin on the Sb changes in both steps with no bond between anions made or broken, so its mean needn't be the difference of the mean levels. A carrier counts as spread if under about half of it lies in a sphere of 15 atoms' volume. So small a cell can't hold a shallow, hydrogen-like state. A state with no unpaired electron is spin-restricted. Each method has its own state of each charge, which is the lowest that it found, except that one with a spread carrier has to be 0.7 eV lower to count, and one with a carrier trapped elsewhere 0.5 eV. Charges that weren't tried can be lower, as the film itself can trap further carriers. A bond is any contact within 0.45 Å of the covalent radii's sum that no third atom bridges at over 80°. Formation energies have the Fermi level at the method's own valence edge, and exchange atoms with rhombohedral Sb and tetragonal In. They leave out what the glass itself gained, where undoing the defect shows a gain. If the Sb held all the change, its formal valence would be the charge plus 3. An atom's spin or share is that in its Voronoi cell.", "charges_tried": ["+2", "+1", "0", "−1"], "site": "2 of 6", "place_angstrom": [3.79, 6.86, 1.08], "bonds_of_the_In_that_was_there_in_r2scan": "O at 2.11, O at 2.14, O at 2.17, O at 2.23, O at 2.26 Å", "the_host_cells_atoms_by_number_of_bonds_in_r2scan": {"Ga": {"4": 6, "5": 8, "6": 1}, "In": {"5": 10, "6": 5}, "O": {"3": 24, "4": 36}, "Zn": {"4": 9, "5": 6}}, "structure_before_relaxing_made_from_the_r2scan_host": {"lattice_angstrom": [[10.762, 0.066, 0.097], [0.063, 10.805, 0.177], [0.095, 0.18, 10.939]], "positions_angstrom": {"Ga1": [2.59, 1.94, 9.95], "Ga2": [9.46, 5.18, 1.3], "Ga3": [8.39, 5.13, 3.94], "Ga4": [1.26, 4.55, 8.1], "Ga5": [6.29, 9.72, 11.12], "Ga6": [4.01, 0.73, 1.12], "Ga7": [6.74, 2.55, 2.58], "Ga8": [10.68, 6.8, 5.81], "Ga9": [8.2, 8.57, 4.91], "Ga10": [0.87, 7.82, 10.65], "Ga11": [3.27, 10.95, 4.59], "Ga12": [10.82, 9.31, 8.26], "Ga13": [5.03, 8.96, 6.16], "Ga14": [10.84, 10.17, 5.41], "Ga15": [7.65, 3.0, 7.92], "In16": [9.28, 6.02, 9.02], "In17": [0.11, 2.49, 3.29], "In18": [4.53, 4.32, 8.61], "In19": [1.58, 4.73, 0.12], "In20": [5.02, 1.25, 7.4], "In21": [2.47, 7.81, 7.76], "In22": [6.45, 4.66, 0.59], "In23": [7.12, 6.26, 6.6], "In24": [5.58, 7.35, 9.18], "In25": [9.94, 1.98, 0.24], "In26": [10.5, 1.49, 8.12], "In27": [7.66, 9.73, 8.04], "In28": [9.11, 10.71, 2.88], "In29": [1.54, -0.77, 1.87], "O30": [0.79, 1.58, 9.8], "O31": [6.65, 2.2, 6.33], "O32": [8.01, 4.81, 7.81], "O33": [10.56, 5.55, 7.14], "O34": [3.7, 5.92, 4.23], "O35": [1.93, 3.27, 3.97], "O36": [2.5, 5.78, 7.56], "O37": [8.74, 2.41, 9.47], "O38": [5.19, 3.3, 3.35], "O39": [0.21, 6.23, 1.0], "O40": [3.24, 0.99, 2.78], "O41": [0.17, 4.73, 9.59], "O42": [0.91, 6.65, 4.17], "O43": [9.47, 10.35, 9.03], "O44": [1.7, 10.01, 4.28], "O45": [2.45, 6.85, 10.43], "O46": [6.78, 5.02, 4.88], "O47": [5.78, 6.3, 1.88], "O48": [5.98, 2.78, 8.81], "O49": [10.55, 3.63, 1.44], "O50": [3.52, 1.16, 5.84], "O51": [9.92, 0.97, 4.46], "O52": [4.34, 8.73, 8.19], "O53": [4.11, 3.74, 6.53], "O54": [4.89, 8.53, 10.82], "O55": [5.25, 6.01, 7.52], "O56": [10.02, 9.07, 4.0], "O57": [6.51, 7.97, 5.59], "O58": [0.98, 3.03, 7.03], "O59": [4.65, 9.75, 4.46], "O60": [8.87, 6.41, 2.65], "O61": [7.66, 8.47, 0.38], "O62": [3.41, 2.37, 0.53], "O63": [7.3, 1.08, 3.52], "O64": [8.87, 6.82, 5.34], "O65": [8.54, 0.46, 0.73], "O66": [9.07, 2.29, 6.86], "O67": [7.85, 4.05, 2.41], "O68": [2.81, 10.54, 0.41], "O69": [7.53, 7.61, 8.38], "O70": [5.66, 10.69, 1.51], "O71": [9.84, 4.11, 4.41], "O72": [6.04, 10.35, 6.89], "O73": [6.3, 2.59, 0.79], "O74": [10.92, 0.94, 1.97], "O75": [0.5, 8.24, 6.59], "O76": [1.64, 9.1, 9.21], "O77": [10.29, 7.79, 9.43], "O78": [2.63, 3.78, 9.35], "O79": [3.59, 0.92, 8.82], "O80": [8.37, 5.52, 10.86], "O81": [0.57, 10.71, 7.01], "O82": [2.87, 4.91, 1.76], "O83": [3.44, 7.96, 5.93], "O84": [5.09, 5.59, 10.27], "O85": [6.61, 10.75, 9.64], "O86": [8.71, 9.92, 6.14], "O87": [10.83, 8.96, 1.07], "O88": [7.55, 9.1, 3.23], "O89": [2.63, 8.15, 2.28], "Zn90": [9.31, 9.74, 10.92], "Zn91": [3.38, 3.04, 2.48], "Zn92": [2.5, 2.79, 5.85], "Zn93": [7.36, 7.53, 2.01], "Zn94": [2.01, 5.19, 3.55], "Zn95": [7.1, 1.61, 10.35], "Zn96": [2.75, 7.88, 4.16], "Zn97": [6.07, 10.35, 3.41], "Zn98": [5.56, 3.35, 5.28], "Zn99": [5.35, 5.39, 3.52], "Zn100": [10.04, 3.86, 6.28], "Zn101": [10.63, 7.55, 2.73], "Zn102": [8.13, 1.13, 5.47], "Zn103": [3.49, 9.87, 9.66], "Zn104": [3.84, 5.79, 6.11], "Sb105": [3.79, 6.86, 1.08]}}, "gap_in_hse06_ev": 2.61, "gap_in_r2scan_ev": 1.39, "levels": [{"charges": "+2/+1", "above_valence_edge_in_hse06_ev": 2.93, "below_conduction_edge_in_hse06_ev": -0.32, "above_valence_edge_in_r2scan_ev": 1.95, "notes_on_hse06": ["Here it lies above the conduction edge, so charge +1 is at best metastable."]}, {"charges": "+1/0", "above_valence_edge_in_hse06_ev": 1.74, "below_conduction_edge_in_hse06_ev": 0.88, "above_valence_edge_in_r2scan_ev": 0.89}, {"charges": "0/−1", "above_valence_edge_in_hse06_ev": null, "below_conduction_edge_in_hse06_ev": null, "notes_on_hse06": ["Here there is no value, as a carrier is spread over the cell at charge −1."]}, {"charges": "+2/0", "above_valence_edge_in_hse06_ev": 2.33, "below_conduction_edge_in_hse06_ev": 0.28, "above_valence_edge_in_r2scan_ev": 1.42}], "vertical_levels": [{"from_charge": "+1", "to_charge": "+2", "above_valence_edge_in_hse06_ev": 0.93, "below_conduction_edge_in_hse06_ev": 1.68}, {"from_charge": "+1", "to_charge": "0", "above_valence_edge_in_hse06_ev": 2.73, "below_conduction_edge_in_hse06_ev": -0.11, "notes_on_hse06": ["Here it lies within the conduction band."]}, {"from_charge": "0", "to_charge": "+1", "above_valence_edge_in_hse06_ev": 0.64, "below_conduction_edge_in_hse06_ev": 1.97}], "u_by_charge_in_hse06_ev": {"+1": -1.2}, "states_in_hse06": [{"charge": "+2", "unpaired_electrons": 0, "lowest_of_the_charges_tried_at_fermi_levels": "below 2.33 eV", "formation_energy_in_r2scan_ev": -1.52, "correction_included_in_hse06_ev": 0.51, "bonds_of_the_added_Sb": "O at 1.95, O at 1.97, O at 1.99, O at 2.02, O at 2.04, O at 2.17 Å", "unpaired_electrons_tried_in_either_method": [0], "starts": {"HSE06": 1, "r²SCAN": 7}, "largest_force_ev_per_angstrom": 0.021, "relaxed_positions_of_atoms_that_moved_over_0.15_angstrom": {"Ga5": [6.25, 9.56, 11.16], "Ga15": [7.63, 3.02, 8.09], "In18": [4.3, 4.44, 8.58], "In20": [4.83, 1.28, 7.21], "In22": [6.56, 4.08, -0.15], "In26": [10.75, 1.44, 7.96], "O31": [6.63, 2.22, 6.56], "O32": [8.18, 4.79, 7.71], "O36": [2.61, 5.77, 7.67], "O37": [8.41, 2.66, 9.85], "O44": [1.76, 9.86, 4.13], "O47": [5.55, 6.5, 2.0], "O48": [5.99, 3.31, 9.03], "O50": [3.31, 1.11, 5.76], "O54": [4.84, 8.37, 10.85], "O65": [8.63, 0.33, 0.74], "O66": [9.07, 2.23, 7.1], "O67": [8.0, 3.96, 2.43], "O73": [6.19, 2.38, 0.93], "O81": [0.68, 10.61, 6.95], "O82": [2.97, 5.03, 1.68], "O84": [5.01, 5.7, 10.43], "O89": [2.92, 7.97, 2.12], "Zn95": [7.19, 1.3, 10.63], "Zn96": [2.85, 7.81, 4.06], "Zn98": [5.67, 3.42, 5.39], "Zn100": [9.88, 3.92, 6.44], "Sb105": [3.88, 6.71, 0.97]}}, {"charge": "+1", "unpaired_electrons": 1, "carriers": "on or beside the defect", "formation_energy_in_r2scan_ev": 0.43, "correction_included_in_hse06_ev": 0.17, "bonds_of_the_added_Sb": "O at 1.98, O at 1.99, O at 2.03, O at 2.24, O at 2.37 Å", "atoms_with_most_spin": [{"atom": "Sb105", "spin": 0.28}, {"atom": "O47", "spin": 0.16, "from_the_added_atom_angstrom": 2.4, "bonds": "Zn at 1.92, Zn at 2.00, In at 2.15, Sb at 2.37 Å"}, {"atom": "O82", "spin": 0.13, "from_the_added_atom_angstrom": 2.2, "bonds": "Zn at 2.04, In at 2.08, Zn at 2.11, Sb at 2.24 Å"}], "unpaired_electrons_tried_in_either_method": [1], "starts": {"HSE06": 2, "r²SCAN": 12}, "largest_force_ev_per_angstrom": 0.028, "relaxed_positions_of_atoms_that_moved_over_0.15_angstrom": {"Ga1": [2.57, 2.09, 9.86], "Ga13": [5.11, 8.96, 5.91], "O36": [2.4, 5.89, 7.46], "O45": [2.49, 6.91, 10.62], "O52": [4.18, 8.73, 8.44], "O54": [4.93, 8.38, 11.0], "O59": [4.71, 9.8, 4.3], "O72": [5.93, 10.22, 6.95], "Zn97": [6.14, 10.42, 3.28], "Zn103": [3.28, 9.96, 9.63]}}, {"charge": "0", "unpaired_electrons": 0, "carriers": "on or beside the defect", "lowest_of_the_charges_tried_at_fermi_levels": "above 2.33 eV", "formation_energy_in_r2scan_ev": 1.32, "bonds_of_the_added_Sb": "O at 2.00, O at 2.02, O at 2.08 Å", "other_minima": [{"uncorrected_energy_over_this_in_hse06_ev": 0.06, "unpaired_electrons": 0}], "unpaired_electrons_tried_in_either_method": [0, 2], "starts": {"HSE06": 2, "r²SCAN": 21}, "largest_force_ev_per_angstrom": 0.016, "relaxed_positions_of_atoms_that_moved_over_0.15_angstrom": {"Ga1": [2.58, 2.08, 9.85], "Ga13": [5.09, 8.97, 5.91], "O36": [2.39, 5.89, 7.44], "O45": [2.47, 6.94, 10.64], "O47": [6.15, 6.15, 2.0], "O52": [4.18, 8.73, 8.38], "O54": [4.89, 8.46, 10.95], "O59": [4.69, 9.79, 4.29], "O67": [8.03, 3.95, 2.47], "O68": [2.81, 10.4, 0.47], "O72": [5.94, 10.23, 6.92], "O82": [2.66, 4.72, 1.84], "O89": [2.44, 8.17, 2.29], "Zn97": [6.13, 10.4, 3.28], "Zn103": [3.3, 9.94, 9.63], "Sb105": [3.68, 7.0, 1.21]}}, {"charge": "−1", "unpaired_electrons": 1, "carriers": "some spread over the cell", "bonds_of_the_added_Sb": "O at 2.00, O at 2.02, O at 2.09 Å", "atoms_with_most_spin": [{"atom": "In25", "spin": 0.03, "from_the_added_atom_angstrom": 6.9, "bonds": "O at 2.06, O at 2.11, O at 2.11, O at 2.16, O at 2.24 Å"}], "other_minima": [{"uncorrected_energy_over_this_in_hse06_ev": 0.06, "unpaired_electrons": 1}, {"uncorrected_energy_over_this_in_hse06_ev": 0.72, "unpaired_electrons": 1, "carriers": "on or beside the defect"}], "unpaired_electrons_tried_in_either_method": [1], "starts": {"HSE06": 4, "r²SCAN": 31}, "largest_force_ev_per_angstrom": 0.009, "relaxed_positions_of_atoms_that_moved_over_0.15_angstrom": {"Ga1": [2.58, 2.08, 9.85], "Ga13": [5.1, 8.96, 5.92], "O36": [2.4, 5.88, 7.45], "O45": [2.47, 6.94, 10.64], "O47": [6.17, 6.14, 2.0], "O52": [4.2, 8.73, 8.37], "O59": [4.68, 9.78, 4.29], "O67": [8.04, 3.95, 2.48], "O68": [2.82, 10.4, 0.48], "O82": [2.68, 4.73, 1.84], "O89": [2.44, 8.17, 2.28], "Zn103": [3.32, 9.93, 9.64], "Sb105": [3.68, 7.0, 1.2]}}]}